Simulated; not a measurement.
{"formula": "Cs4PaSe4", "space_group": "I-42m", "property": "band gap", "method": {"name": "HSE06, without phonons or spin–orbit coupling", "program": "dft", "known_error": "We have no test on such magnets, and in our tests on four magnetic dioxides of actinides HSE06 missed the measured gap by 0.3 eV on average."}, "notes": ["The least direct gap is taken within one spin.", "Spin–orbit coupling, which is left out, splits a partly filled f shell, and may change this gap markedly.", "Coordinates of k are in the reciprocal axes of the conventional cell.", "The remaining notes are on the crystal's structure and ground state.", "Few compounds of Pa have been made, so a missing competing phase is likelier than usual.", "A partly filled 5f shell has several states in r²SCAN, and a calculation can end in one that is up to 0.1 eV per atom above the lowest, with another gap and another ranking of the magnetic orders.", "r²SCAN puts the filled 5f levels of protactinium too high and the empty ones too low, so the real gap may be much wider than r²SCAN's.", "r²SCAN+rVV10 can choose the wrong magnetic order, or give one to a crystal that really has none."], "caution": "The crystal's structure or ground state is in some doubt; see the notes after the results.", "values": {"band_gap_eV": 2.57, "gap_type": "between opposite spins", "valence_top_at": "zone-boundary point k = (0, 0, 1)", "conduction_bottom_at": "Γ", "least_direct_gap_eV": 2.79, "least_direct_gap_at": "zone-boundary point k = (0.5, 0, 0.5)", "band_gap_with_spin_orbit_eV": null, "sizes_of_the_largest_moments_within_atomic_spheres_μB": {"Pa": 0.82}}, "structure": {"cell": {"a": 7.375, "c": 14.611}, "sites": [["Cs", "8i", 0.1937, 0.1937, 0.3554], ["Pa", "2a", 0, 0, 0], ["Se", "8i", 0.2093, 0.2093, 0.1094]], "relaxed_in": "r²SCAN+rVV10", "starting_structure": "a guess, made by putting other elements into a known structure and scaling its cell"}, "ground_state": {"method": "r²SCAN+rVV10", "program": "dft", "energy_above_hull_meV_per_atom": 87, "band_gap_eV": 0.87, "band_gap_with_spin_orbit_eV": 0.68, "magnetic_order": "ferromagnetic", "kind_of_order_is_decided_in_this_method": false}, "notes_on_the_results": {"notes": ["The valence top is in the majority spin, and the conduction bottom in the other.", "HSE06 with spin–orbit coupling isn't set up here for magnets. The change that the coupling makes in r²SCAN+rVV10 would leave a gap of 2.38 eV, but what it does to this partly filled shell there needn't hold in HSE06.", "The remaining notes are on the crystal's structure and ground state.", "The ground state's moments on protactinium are the spins alone, without the orbital moments that spin–orbit coupling brings. The real moments on protactinium, and their order, may be quite different, or they may vanish.", "The magnetic order is undecided, since the lowest states are too close to rank with confidence. The spins lie 7.4 Å or more apart and hardly couple, so they would be paramagnetic at all but the lowest temperatures."]}, "run_times": {"this_property": ["HSE06 single point with band energies, 2 runs (9 atoms, 16 k-points, bands at 5 k-points, spin-polarised): 3.2 to 3.7 min each on 16 vCPUs (Intel Xeon).", "PBEsol+U single point, 2 runs (9 atoms, 9 k-points, spin-polarised): 15 to 17 s each on 4 vCPUs (Intel Xeon).", "PBEsol+U search for the lowest filling of the orbitals (9 atoms, 9 k-points, spin-polarised, light settings): 12 s on 4 vCPUs (Intel Xeon).", "Together these used 1.9 vCPU-hours."]}}